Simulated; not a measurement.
{"formula": "Sr5(AsO4)3Cl", "space_group": "P6_3/m", "property": "electric field gradients and quadrupole couplings", "method": {"name": "r²SCAN", "program": "dft", "known_error": "In our tests on 74 crystals, 83 quadrupole couplings of various elements lay typically 10% from the measured ones, and within 25% four times in five, though small ones can be far off."}, "notes": ["The gradients are for atoms at rest. Vzz is the tensor's principal value of largest size. A coupling is the size of eQVzz/h, for the isotope's tabulated quadrupole moment Q (Stone, IAEA, INDC(NDS)-0833, 2021). A site's number counts its element's sites in the structure's order.", "The remaining notes are on the crystal's structure and ground state.", "The gap in r²SCAN is typically 20 to 30% too narrow, by our tests."], "structure": {"cell": {"a": 10.23, "c": 7.267}, "sites": [["Sr", "4f", "1/3", "2/3", 0.0023], ["Sr", "6h", 0.2519, 0.0001, 0.25], ["As", "6h", 0.4078, 0.3745, 0.25], ["O", "6h", 0.1554, 0.6658, 0.25], ["O", "6h", 0.5285, 0.1279, 0.25], ["O", "12i", 0.0948, 0.3552, 0.5638], ["Cl", "2b", 0, 0, 0]], "relaxed_in": "r²SCAN", "starting_structure": "a calculated one from the Materials Project"}, "values": {"sites": {"Sr1": {"Vzz_1e21_V_per_m2": -3.26, "asymmetry": 0.0, "isotope": "87Sr", "quadrupole_coupling_size_MHz": 24.0, "highest_NQR_line_MHz": 4.0}, "Sr2": {"Vzz_1e21_V_per_m2": -7.46, "asymmetry": 0.19, "isotope": "87Sr", "quadrupole_coupling_size_MHz": 55.0, "highest_NQR_line_MHz": 9.14}, "As": {"Vzz_1e21_V_per_m2": 1.45, "asymmetry": 0.64, "isotope": "75As", "quadrupole_coupling_size_MHz": 10.9, "highest_NQR_line_MHz": 5.82}, "O1": {"Vzz_1e21_V_per_m2": 12.4, "asymmetry": 0.13, "isotope": "17O", "quadrupole_coupling_size_MHz": 7.68, "highest_NQR_line_MHz": 2.3}, "O2": {"Vzz_1e21_V_per_m2": 11.5, "asymmetry": 0.06, "isotope": "17O", "quadrupole_coupling_size_MHz": 7.1, "highest_NQR_line_MHz": 2.13}, "O3": {"Vzz_1e21_V_per_m2": 11.8, "asymmetry": 0.1, "isotope": "17O", "quadrupole_coupling_size_MHz": 7.32, "highest_NQR_line_MHz": 2.19}, "Cl": {"Vzz_1e21_V_per_m2": 2.59, "asymmetry": 0.0, "Vzz_axis": "along c", "isotope": "35Cl", "quadrupole_coupling_size_MHz": 5.11, "highest_NQR_line_MHz": 2.56}}}, "ground_state": {"method": "r²SCAN", "program": "dft", "energy_above_hull_meV_per_atom": 0, "magnetic_order": "none"}, "notes_on_the_results": {"notes": ["By Löwdin's projections, Cl's p orbital along the axis of Vzz holds 1.81 electrons, and the two across it 1.83 each on average. These counts move charge from anions to cations, so they compare only between sites with like neighbours, and to about 0.03 electron. In our tests an imbalance of under 0.2 electron followed the gradient poorly."]}, "run_times": {"this_property": ["r²SCAN single point with electric field gradients (42 atoms, 80 k-points): 14 s on 16 vCPUs (AMD EPYC).", "r²SCAN single point (42 atoms, 80 k-points): 21 s on 16 vCPUs (AMD EPYC).", "Together these used 9.3 vCPU-minutes."]}}